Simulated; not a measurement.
{"formula": "KNaGeF6", "space_group": "Pnma", "property": "large polarons", "method": {"name": "r²SCAN, by Fröhlich's model and Feynman's solution of it, from the band masses, the Born charges and the vibrations at Γ", "program": "dft", "known_error": "In our tests on six simple semiconductors and halides, the electrons' coupling lay within 20% of the value that follows from measurements in five (listed by Devreese, arXiv:cond-mat/0004497) and was half of it in CuCl (whose measured phonon we took from memory), and holes, edges of d or f bands and compounds of Pb, Bi or Po weren't tested."}, "notes": ["Masses are in electron masses, at the polar phonons' energy from each band edge, and α is the Fröhlich coupling. The model leaves out short-range forces, which can trap a carrier whatever its α.", "The remaining notes are on the crystal's structure and ground state.", "The gap of a halide in r²SCAN is typically 25 to 35% too narrow, by our tests."], "caution": "Some of these results are doubtful; see the notes after them.", "values": {"electron_frohlich_coupling": null, "electron_polaron_binding_meV": null, "electron_polaron_mass_m_e": null, "hole_frohlich_coupling": null, "hole_polaron_binding_meV": null, "hole_polaron_mass_m_e": null, "mean_longitudinal_polar_phonon_meV": null}, "structure": {"cell": {"a": 9.57, "b": 5.539, "c": 9.686}, "sites": [["K", "4c", 0.0226, 0.25, 0.1733], ["Na", "4c", 0.3718, 0.25, 0.9565], ["Ge", "4c", 0.2321, 0.25, 0.5818], ["F", "4c", 0.1028, 0.25, 0.4429], ["F", "4c", 0.3579, 0.25, 0.7197], ["F", "8d", 0.132, 0.0155, 0.6617], ["F", "8d", 0.1718, 0.5192, 0.9908]], "relaxed_in": "r²SCAN", "starting_structure": "a calculated one from the Materials Cloud three-dimensional crystals database, as copied in the data set Massive Atomic Diversity"}, "ground_state": {"method": "r²SCAN", "program": "dft", "energy_above_hull_meV_per_atom": 13, "magnetic_order": "none"}, "notes_on_the_results": {"notes": ["A vibration at Γ is imaginary, at 58i cm⁻¹, so the crystal would distort. That vibration's kinetic energy is 94% F.", "ε∞ is 1.89. What follows is for the undistorted crystal, and leaves out any vibration that stays imaginary with the long wave's own field. By the others, 1/ε∞ − 1/ε₀, as a mean over directions, is 0.402. The longitudinal polar modes that screen most lie between 5 and 82 meV. One mean stands for them only roughly. Of all this, only ε∞ counts as a value.", "Electrons, at Γ: the conductivity mass is 0.65, and α uses ⟨√m⟩² = 0.65. Summed over the polar modes, α is 7.81, and with a mean phonon of 28 meV the length √(ħ/2mω) is 14.4 Å. The polaron is bound by 266 meV, and its mass is 18. The polaron's binding and mass are unsure, since so strongly coupled a carrier may well trap itself and hop, which a large polaron's model doesn't describe. None of these numbers for the electrons counts as a value, since the crystal would distort.", "Holes, at Γ: their bands are flat in some direction, so they have no mass, and the model doesn't apply."]}, "run_times": {"this_property": ["r²SCAN DFPT Γ-point phonons, permittivity and Born charges with their ground state (36 atoms, 16 k-points): 30 min on 16 vCPUs (Intel Xeon).", "r²SCAN single point with band energies, 4 runs (36 atoms, 16 k-points): from 8 s (bands at 25 k-points) to 37 s (bands at 56 k-points) on 16 vCPUs, summing to 82 s.", "Together these used 8.4 vCPU-hours."]}}